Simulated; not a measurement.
{"material": "amorphous Ga₀.₉Ta₀.₁O₁.₆ on monolayer MoSe₂", "family": "amorphous insulators on monolayer channels", "design": {"channel": "MoSe2", "host": "Ga", "guest": "Ta", "share": 0.1, "nitrogen": 0}, "what": "one cell of amorphous Ga₀.₉Ta₀.₁O₁.₆", "formula": "Ga41Ta5O74", "method": "Quenched from the melt with the learned potential PET-MAD, which also gave the vibrations, and relaxed with its cell in r²SCAN (our DFT code). The gap with vibrations is from one snapshot, so its difference from the gap at rest is noisy. A gap is at Γ. It passes over one filled level for every 20 anions, and up to as many empty ones that are spread over fewer than ten atoms. The optical permittivity is from r²SCAN in VASP.", "check_against_measurements": {"summary": "This method failed its check, against 20 barriers for holes by photoemission on MoS₂ and WS₂ of one or more layers. A change of insulator was 1.31 eV off (root mean square), where 0.5 was allowed and predicting no change gives 1.28. The values were 1.0 eV off, and the worst, one each of TiO₂ and ZnO, 2.5 eV. Three changes of channel on silica were 0.95 eV off, against 0.57. Six conduction edges by internal photoemission were from 0.4 eV too low to 1.4 eV too high. These figures are from before hydrogen was tethered to the anions in the melt. The channel's gap, which the barrier for electrons subtracts, is unchecked, as are the density, the permittivity and the bonds.", "properties": {}}, "caveats": ["By our own rule, a cell is partly crystallised if its cations' strongest Bragg peak is over half a perfect crystal's. Glassy ones have 0.15 to 0.4 of it, and some lie between.", "The hybrid's gaps of these glasses can miss those of real films by about 2 eV either way. Silica's is 9.9 eV against a measured 8.9 (Afanas'ev and Stesmans, 2000)."], "quench_ps": 15.0, "partly_crystallised": false, "density_g_cm3": 5.412, "optical_permittivity_zz": 3.498, "gap_ev": {"r2scan": 2.897, "hse06": 4.048, "dielectric_dependent_pbe0": 5.148, "dielectric_dependent_pbe0_with_vibrations": 4.98}, "cations": {"Ga": {"anions_around": 4.415, "median_bond_angstrom": 1.878}, "Ta": {"anions_around": 5.8, "median_bond_angstrom": 2.002}}, "largest_force_left_ev_angstrom": 0.021, "structure_from_learned_potential": {"lattice_angstrom": [[11.505, 0.0, 0.0], [0.0, 11.505, 0.0], [0.0, 0.0, 11.505]], "sites_fractional": [["O", 0.8893, 0.7435, 0.8531], ["O", 0.5661, 0.1338, 0.3981], ["O", 0.151, 0.233, 0.4781], ["O", 0.7403, 0.2493, 0.6928], ["O", 0.6492, 0.0547, 0.86], ["Ga", 0.0009, 0.8575, 0.3512], ["Ga", 0.8419, 0.7171, 0.54], ["O", 0.8647, 0.857, 0.2588], ["O", 0.739, 0.338, 0.4138], ["O", 0.9082, 0.8509, 0.4913], ["O", 0.1189, 0.8668, 0.2401], ["O", 0.7755, 0.1057, 0.3003], ["Ga", 0.6206, 0.8658, 0.5526], ["O", 0.1668, 0.3703, 0.206], ["Ga", 0.8201, 0.997, 0.1842], ["O", 0.122, 0.0302, 0.6063], ["Ga", 0.2032, 0.9668, 0.7252], ["O", 0.8973, 0.2982, 0.035], ["O", 0.5971, 0.0038, 0.6194], ["Ga", 0.3327, 0.1884, 0.7], ["Ga", 0.1055, 0.6237, 0.0676], ["Ta", 0.1058, 0.5841, 0.5058], ["Ga", 0.9517, 0.6217, 0.7717], ["Ga", 0.6084, 0.4451, 0.9035], ["Ga", 0.3803, 0.9268, 0.1249], ["O", 0.6626, 0.8913, 0.3945], ["O", 0.2413, 0.9779, 0.0593], ["O", 0.1611, 0.6339, 0.2161], ["Ga", 0.3696, 0.5421, 0.9602], ["O", 0.7744, 0.4975, 0.582], ["Ta", 0.9471, 0.1326, 0.9961], ["O", 0.3067, 0.8554, 0.6769], ["O", 0.0289, 0.017, 0.4027], ["Ga", 0.6698, 0.2345, 0.3187], ["O", 0.5997, 0.5272, 0.7731], ["Ga", 0.7426, 0.5413, 0.1321], ["Ta", 0.2316, 0.7137, 0.7656], ["O", 0.9011, 0.1577, 0.8472], ["O", 0.4927, 0.2091, 0.6907], ["O", 0.3136, 0.2273, 0.0543], ["Ga", 0.2346, 0.7678, 0.2892], ["Ga", 0.2034, 0.0654, 0.4528], ["Ga", 0.4837, 0.7853, 0.923], ["Ga", 0.9633, 0.8894, 0.8372], ["O", 0.9565, 0.5714, 0.0301], ["Ga", 0.5865, 0.9992, 0.3016], ["O", 0.6618, 0.9479, 0.1608], ["O", 0.6381, 0.2852, 0.9103], ["O", 0.2234, 0.6669, 0.606], ["O", 0.3885, 0.5269, 0.2145], ["Ga", 0.7277, 0.7682, 0.2873], ["O", 0.9744, 0.4818, 0.4511], ["Ga", 0.9105, 0.1356, 0.3897], ["Ga", 0.1062, 0.3105, 0.6054], ["Ga", 0.733, 0.2731, 0.0426], ["O", 0.9566, 0.2837, 0.6518], ["O", 0.1043, 0.6181, 0.8247], ["O", 0.9653, 0.2601, 0.3163], ["O", 0.2285, 0.5131, 0.0318], ["O", 0.0436, 0.7741, 0.0359], ["Ga", 0.3559, 0.1783, 0.2153], ["Ga", 0.0871, 0.922, 0.0924], ["O", 0.0403, 0.9932, 0.9366], ["Ga", 0.323, 0.8134, 0.5221], ["O", 0.3293, 0.6951, 0.4001], ["O", 0.0906, 0.3894, 0.9121], ["O", 0.2747, 0.0811, 0.8159], ["O", 0.7647, 0.6991, 0.1277], ["O", 0.4415, 0.0351, 0.2255], ["O", 0.1086, 0.4688, 0.6425], ["Ga", 0.1766, 0.4539, 0.7908], ["O", 0.4733, 0.4241, 0.9953], ["O", 0.6399, 0.2896, 0.1706], ["O", 0.8851, 0.4773, 0.8023], ["Ga", 0.4786, 0.6546, 0.1738], ["Ga", 0.8811, 0.738, 0.0205], ["O", 0.3436, 0.1068, 0.5584], ["O", 0.3342, 0.7671, 0.8795], ["Ga", 0.8683, 0.1438, 0.6917], ["O", 0.5965, 0.5277, 0.186], ["O", 0.3102, 0.5493, 0.808], ["O", 0.8249, 0.8981, 0.996], ["O", 0.1138, 0.8408, 0.7803], ["O", 0.7006, 0.7344, 0.613], ["Ga", 0.6219, 0.1905, 0.7837], ["Ga", 0.4999, 0.4015, 0.1648], ["O", 0.5653, 0.7253, 0.2893], ["Ga", 0.182, 0.3426, 0.0462], ["Ga", 0.1206, 0.2636, 0.3199], ["Ga", 0.2353, 0.1107, 0.971], ["Ga", 0.9719, 0.9761, 0.5654], ["O", 0.4309, 0.303, 0.2654], ["O", 0.4822, 0.7888, 0.532], ["O", 0.9723, 0.0338, 0.1407], ["Ga", 0.833, 0.3844, 0.6781], ["Ga", 0.2419, 0.5032, 0.2627], ["O", 0.8388, 0.4792, 0.2406], ["O", 0.7883, 0.6504, 0.3976], ["Ga", 0.6342, 0.5748, 0.6276], ["O", 0.7439, 0.4571, 0.997], ["O", 0.2587, 0.9141, 0.4198], ["O", 0.4794, 0.6517, 0.0104], ["O", 0.4887, 0.9256, 0.0075], ["O", 0.8655, 0.0983, 0.5378], ["Ga", 0.931, 0.4325, 0.9525], ["Ta", 0.6658, 0.9493, 0.9778], ["O", 0.5466, 0.5471, 0.501], ["O", 0.9054, 0.9735, 0.7152], ["O", 0.9652, 0.6521, 0.617], ["Ga", 0.4892, 0.6675, 0.4231], ["O", 0.3575, 0.7808, 0.1775], ["O", 0.6343, 0.8148, 0.8885], ["Ga", 0.5071, 0.1103, 0.5494], ["Ta", 0.8232, 0.4783, 0.3989], ["O", 0.2233, 0.1383, 0.296], ["O", 0.2264, 0.3022, 0.7207], ["O", 0.0796, 0.7175, 0.4152], ["O", 0.1028, 0.1949, 0.0168], ["O", 0.2025, 0.4906, 0.417], ["O", 0.7786, 0.1113, 0.0505]]}, "structure_after_r2scan": {"lattice_angstrom": [[11.266, 0.015, -0.08], [0.015, 11.632, 0.236], [-0.08, 0.236, 11.589]], "sites_fractional": [["O", 0.8866, 0.7407, 0.8482], ["O", 0.565, 0.134, 0.4115], ["O", 0.1482, 0.2365, 0.4778], ["O", 0.7393, 0.2506, 0.6921], ["O", 0.6419, 0.0589, 0.8678], ["Ga", 0.0083, 0.8642, 0.356], ["Ga", 0.8411, 0.7185, 0.5317], ["O", 0.8704, 0.8564, 0.2616], ["O", 0.7193, 0.3483, 0.403], ["O", 0.9148, 0.8523, 0.4958], ["O", 0.1239, 0.8664, 0.2402], ["O", 0.7629, 0.0931, 0.2943], ["Ga", 0.6177, 0.8613, 0.5539], ["O", 0.1701, 0.3646, 0.2058], ["Ga", 0.8265, 0.9962, 0.1845], ["O", 0.117, 0.0373, 0.6145], ["Ga", 0.2011, 0.9672, 0.7327], ["O", 0.9001, 0.2945, 0.0301], ["O", 0.5983, 0.993, 0.6242], ["Ga", 0.3332, 0.1868, 0.7056], ["Ga", 0.1088, 0.6207, 0.0602], ["Ta", 0.1037, 0.582, 0.5035], ["Ga", 0.9441, 0.6229, 0.7666], ["Ga", 0.6147, 0.4493, 0.9024], ["Ga", 0.3915, 0.926, 0.137], ["O", 0.6621, 0.8855, 0.3971], ["O", 0.2501, 0.9815, 0.069], ["O", 0.1572, 0.6251, 0.2113], ["Ga", 0.3717, 0.5491, 0.9541], ["O", 0.7697, 0.4932, 0.5799], ["Ta", 0.9534, 0.131, 0.9914], ["O", 0.3042, 0.8562, 0.6818], ["O", 0.0234, 0.0227, 0.4027], ["Ga", 0.6138, 0.2642, 0.3247], ["O", 0.5929, 0.5306, 0.7714], ["Ga", 0.7488, 0.5452, 0.13], ["Ta", 0.2269, 0.7152, 0.764], ["O", 0.8989, 0.1549, 0.845], ["O", 0.4953, 0.2053, 0.6945], ["O", 0.3229, 0.2278, 0.0633], ["Ga", 0.2295, 0.7528, 0.2783], ["Ga", 0.2035, 0.0702, 0.4648], ["Ga", 0.4787, 0.7891, 0.928], ["Ga", 0.9554, 0.893, 0.8408], ["O", 0.9574, 0.5705, 0.026], ["Ga", 0.6115, 0.0127, 0.3105], ["O", 0.6711, 0.9329, 0.1574], ["O", 0.6462, 0.2913, 0.9112], ["O", 0.2194, 0.674, 0.6029], ["O", 0.3885, 0.519, 0.2134], ["Ga", 0.7265, 0.7744, 0.279], ["O", 0.9705, 0.4775, 0.4538], ["Ga", 0.8947, 0.136, 0.3852], ["Ga", 0.1089, 0.312, 0.6039], ["Ga", 0.7361, 0.265, 0.0474], ["O", 0.9583, 0.2825, 0.6514], ["O", 0.1001, 0.6154, 0.8189], ["O", 0.9578, 0.254, 0.3054], ["O", 0.2321, 0.514, 0.0297], ["O", 0.049, 0.7724, 0.0337], ["Ga", 0.3638, 0.1752, 0.2218], ["Ga", 0.0939, 0.9177, 0.0887], ["O", 0.049, 0.9948, 0.9332], ["Ga", 0.3127, 0.8105, 0.5252], ["O", 0.3245, 0.6999, 0.3984], ["O", 0.0922, 0.3919, 0.9134], ["O", 0.2789, 0.0785, 0.8223], ["O", 0.7677, 0.7025, 0.1222], ["O", 0.4585, 0.0385, 0.2271], ["O", 0.1116, 0.4677, 0.6408], ["Ga", 0.1777, 0.4533, 0.7892], ["O", 0.4747, 0.4271, 0.9913], ["O", 0.6384, 0.2922, 0.1649], ["O", 0.8829, 0.4758, 0.7989], ["Ga", 0.4797, 0.6494, 0.1744], ["Ga", 0.8837, 0.7339, 0.0129], ["O", 0.3419, 0.1093, 0.5673], ["O", 0.3272, 0.7589, 0.8851], ["Ga", 0.8676, 0.1437, 0.6884], ["O", 0.6012, 0.5263, 0.1871], ["O", 0.311, 0.5507, 0.8035], ["O", 0.8349, 0.898, 0.9778], ["O", 0.1071, 0.84, 0.7817], ["O", 0.7017, 0.7294, 0.6112], ["Ga", 0.6254, 0.1968, 0.7912], ["Ga", 0.502, 0.405, 0.1544], ["O", 0.5652, 0.7235, 0.2858], ["Ga", 0.1851, 0.3422, 0.0468], ["Ga", 0.1157, 0.2569, 0.3187], ["Ga", 0.2458, 0.1118, 0.9757], ["Ga", 0.9673, 0.9803, 0.5656], ["O", 0.4513, 0.2986, 0.2725], ["O", 0.4763, 0.7861, 0.5339], ["O", 0.9793, 0.0282, 0.1346], ["Ga", 0.8353, 0.3832, 0.6778], ["Ga", 0.2394, 0.4961, 0.2645], ["O", 0.8461, 0.4868, 0.2432], ["O", 0.7861, 0.6525, 0.3941], ["Ga", 0.6318, 0.5735, 0.6257], ["O", 0.7494, 0.4661, 0.9964], ["O", 0.2454, 0.9213, 0.4354], ["O", 0.4832, 0.6516, 0.0124], ["O", 0.4887, 0.9227, 0.0116], ["O", 0.8576, 0.1026, 0.5351], ["Ga", 0.9266, 0.4344, 0.9519], ["Ta", 0.6691, 0.9452, 0.9783], ["O", 0.5439, 0.5504, 0.498], ["O", 0.8995, 0.9774, 0.7145], ["O", 0.9625, 0.646, 0.6116], ["Ga", 0.4871, 0.6749, 0.4222], ["O", 0.3573, 0.7764, 0.1733], ["O", 0.6318, 0.8177, 0.8892], ["Ga", 0.5081, 0.1056, 0.5611], ["Ta", 0.8155, 0.4826, 0.3981], ["O", 0.2314, 0.1414, 0.3052], ["O", 0.2277, 0.3014, 0.7239], ["O", 0.0743, 0.7129, 0.4085], ["O", 0.1108, 0.1953, 0.0132], ["O", 0.203, 0.4907, 0.4178], ["O", 0.7828, 0.1071, 0.0507]]}, "run_times": ["r²SCAN and HSE06 on the channel in our DFT code, 2 runs (3 to 12 atoms): 10 to 58 s each on 16 vCPUs (AMD EPYC).", "melt, quench and vibrations of the glass with PET-MAD, 6 runs (120 atoms): 2,611 to 5,065 s each on 4 vCPUs (AMD EPYC).", "r²SCAN relaxation of the glass in our DFT code, 6 runs (120 atoms): 136 to 478 s each on 16 vCPUs (AMD EPYC, Intel Xeon).", "levels of the glass in our DFT code, once with HSE06 and twice with dielectric-dependent PBE0, 6 runs (120 atoms): 366 to 683 s each on 16 vCPUs (AMD EPYC).", "melt and quench of the film with PET-MAD, 16 runs (152 atoms): 1,790 to 2,991 s each on 4 vCPUs (AMD EPYC).", "relaxation of the sheet on the film with PET-MAD and D3, 16 runs (188 atoms): 511 to 848 s each on 4 vCPUs (AMD EPYC).", "r²SCAN+rVV10 relaxation of the stack in our DFT code, 16 runs (188 atoms): 92 to 250 s each on 16 vCPUs (AMD EPYC, Intel Xeon)."]}